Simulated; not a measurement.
{"formula": "Ca2Y3NpN6", "space_group": "C2/m", "property": "Mössbauer parameters", "of": {"nucleus": "237Np"}, "method": {"name": "r²SCAN", "program": "dft", "known_error": "In our tests its isomer shifts missed 6 measured ones by 6 mm/s on average, of a range of 92."}, "notes": ["The parameters are for atoms at rest. They are calculated with harder PAW data than usual. Velocities are for the γ ray of 59.54 keV. The coupling is eQVzz, for the ground level's tabulated quadrupole moment Q of +3886 mb (Stone, IAEA, INDC(NDS)-0833, 2021).", "The isomer shift is against NpAl₂, from the density at the nucleus by a straight line that is fitted to the measured shifts of 6 sites. So few sites, of which only one is in a metal, make the known error itself unsure. The one of Np(VI) was missed by 16 mm/s when it was left out of the fit. We haven't compared this nucleus's calculated couplings with measured ones.", "Spin–orbit coupling is left out, which can move the gradients at and beside Np. In our tests it moved some heavy elements' by next to nothing, and Bi's in Bi₂Se₃ by over half.", "The gradients are those of the magnetic state, whose order, uneven filling of the orbitals or slight distortion can give a site a gradient or an asymmetry that the structure's symmetry forbids.", "The remaining notes are on the crystal's structure and ground state.", "A partly filled 5f shell has several states in r²SCAN, and a calculation can end in one that is up to 0.1 eV per atom above the lowest, with another gap and another ranking of the magnetic orders.", "The ground state's moments on neptunium are the spins alone, without the orbital moments that spin–orbit coupling brings. The real moments on neptunium, and their order, may be quite different, or they may vanish.", "r²SCAN puts the filled 5f levels of neptunium too high and the empty ones too low, so the real gap may be much wider than r²SCAN's.", "With spin–orbit coupling a gap in r²SCAN is usually too narrow, so it needn't be nearer the real one than the gap without.", "r²SCAN can choose the wrong magnetic order, or give one to a crystal that really has none."], "caution": "The crystal's structure or ground state is in some doubt; see the notes after the results.", "structure": {"cell": {"a": 5.993, "b": 10.427, "c": 5.972, "beta": 108.95}, "sites": [["Ca", "4g", 0, 0.1681, 0], ["Y", "2c", 0, 0, 0.5], ["Y", "4h", 0, 0.3286, 0.5], ["Np", "2b", 0, 0.5, 0], ["N", "4i", 0.2869, 0, 0.2337], ["N", "8j", 0.2456, 0.3442, 0.2605]], "relaxed_in": "r²SCAN", "starting_structure": "a calculated one from the Alexandria database"}, "values": {"sites": {"Np": {"isomer_shift_mm_per_s": -30, "quadrupole_coupling_mm_per_s": null}}}, "ground_state": {"method": "r²SCAN", "program": "dft", "energy_above_hull_meV_per_atom": 20, "magnetic_order": "antiferromagnetic", "kind_of_order_is_decided_in_this_method": false}, "notes_on_the_results": {"notes": ["At Np the calculation gives a quadrupole coupling eQVzz of −32.48 mm/s, from Vzz = −16.6 at 64° to its shortest bond (to N) and η = 0.30, with Vzz in 10²¹ V/m².", "No quadrupole coupling is given as a value, since the f shell may be partly filled, and this calculation can't be relied on for which of its orbitals are filled.", "No hyperfine field is given, since at Np it usually comes mostly from the 5f electrons' orbital moment, which needs spin–orbit coupling.", "The remaining notes are on the crystal's structure and ground state.", "The magnetic order is undecided, since the lowest states are too close to rank with confidence.", "The magnetic order is in doubt, since the runs that ranked the orders may have filled the orbitals differently."]}, "run_times": {"this_property": ["r²SCAN single point with electric field gradients (24 atoms, 120 k-points, spin-polarised, 800 eV cutoff): 91 s on 16 vCPUs (Intel Xeon)."]}}